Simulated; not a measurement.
{"formula": "Ga2CrTe4", "space_group": "P-3m1", "property": "magnetocrystalline anisotropy and orbital moments", "method": {"name": "r²SCAN with spin–orbit coupling, in the projected form, by second variation, summed by tetrahedra", "program": "dft", "known_error": "On 20 ferromagnetic metals in our tests, given their measured structures and orders, it had the measured easy direction for 16 and the anisotropy constant within a factor of two for 10, but another order can reverse its sign. r²SCAN has no unique form for spins that can tilt. On 60 random magnets with small cells, in the DFT code but with smearing, older PAW data and coarser k-meshes, the spin–orbit part in its multicollinear form, which we trust less, differed from the projected form's by a median of 21%, and had the other sign for 6. In the projected form, second variation came within 10% of self-consistent runs for 56 of the 58 of those that had both."}, "notes": ["These values belong to the calculated collinear order, which may well not be the real one, and another order would have others.", "The anisotropy field is 2K/M, the magnetic hardness is √(K/μ₀M²), and the bound on the energy product is for a coercivity as large as that field.", "The anisotropy is for 0 K, and includes the dipolar energy. We haven't tested the orbital moments against measurements.", "An element's sites are numbered as they come in the structure.", "The remaining notes are on the crystal's structure and ground state.", "r²SCAN+rVV10 can give a metal moments that are too large, or that the real one lacks, and can choose the wrong order."], "caution": "The crystal's structure or ground state is in some doubt; see the notes after the results.", "structure": {"cell": {"a": 4.144, "c": 13.867}, "sites": [["Ga", "2d", "1/3", "2/3", 0.2912], ["Cr", "1a", 0, 0, 0], ["Te", "2d", "1/3", "2/3", 0.1031], ["Te", "2d", "1/3", "2/3", 0.6215]], "relaxed_in": "r²SCAN+rVV10", "starting_structure": "a calculated one, made by putting other elements into a structure from the Materials Project or the Crystallography Open Database and relaxing it with the learned potential PET-OMat"}, "values": {"anisotropy_constant_MJ_per_m3": 0.71, "anisotropy_energy_meV_per_magnetic_atom": 0.91, "easy_axis": "c", "direction_is_clear_of_the_k_point_error": true, "anisotropy_field_T": 8.4, "magnetic_hardness_parameter": 4.47, "bound_on_the_energy_product_kJ_per_m3": 9, "spin_magnetisation_T": 0.21, "orbital_moments_μB": {"spins along c": {"Cr": 0.046, "Te1": 0.024, "Te2": -0.001}, "spins along a": {"Cr": 0.0, "Te1": 0.011, "Te2": -0.003}}}, "ground_state": {"method": "r²SCAN+rVV10", "program": "dft", "energy_above_hull_meV_per_atom": 43, "magnetic_order": "ferromagnetic", "kind_of_order_is_decided_in_this_method": false}, "notes_on_the_results": {"notes": ["Spin–orbit coupling is added to the collinear state by second variation. In r²SCAN the spin moments within atomic spheres are Cr 3.59, Te1 −0.09 μB.", "The easy axis is c. Spins at right angles to it, along a, cost 0.91 meV per magnetic atom more, so K = 0.71 MJ/m³, to within about 0.04 from the k-points and how they are summed.", "In meV per magnetic atom, the energy along a less that along c is made of +1.09 from spin–orbit coupling in second variation with smearing, −0.12 from removing the smearing and −0.06 from the dipolar fields between the atoms (without a sample's shape). Half the change in each element's spin–orbit energy is Ga +0.02, Cr −0.17, Te +1.26. That splits what two elements cause together equally between them, and would add up to the first part if second order were exact.", "Orbital moments are means over a site's atoms, projected on orthogonalised (Löwdin) atomic orbitals, in second variation, and positive where parallel to the atom's spin.", "The dipolar part is summed over the spin density of the run without spin–orbit coupling. It leaves out each atom's field on itself, taking an atom to be all the points that lie nearest to it.", "In its projected form, r²SCAN sees the spin density only along the direction that is being tested, so a tilt of the spins away from that direction has no exchange field.", "The finest k-mesh has 1,800 points. The directions' energies are summed on it by tetrahedra, which have no smearing but converge more slowly with the k-mesh. The density, the spin and orbital moments and the elements' shares have a Gaussian smearing of 0.1 eV. The PAW data and the cutoff, of 528 eV, are the defaults of the DFT code.", "The remaining notes are on the crystal's structure and ground state.", "The magnetic order is undecided, since the lowest states are too close to rank with confidence."]}, "run_times": {"this_property": ["r²SCAN single point (7 atoms, 225 k-points, spin-polarised): 14 s on 4 vCPUs (Intel Xeon).", "NumPy and SciPy, dipolar sum over the spin density: 3 s on 4 vCPUs (Intel Xeon).", "r²SCAN single point with force-theorem magnetic anisotropy, continued from the converged state (7 atoms, 225 k-points, 1,800-point k-mesh for the non-self-consistent bands, spin-polarised): 95 s on 4 vCPUs (Intel Xeon).", "Together these used 7.5 vCPU-minutes."]}}